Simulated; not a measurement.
{"formula": "Ba8SrIn2", "space_group": "Imm2", "property": "magnetic ground state among collinear orders", "method": {"name": "r²SCAN", "program": "dft", "known_error": "On metals with no moment on V to Ni or in an f shell in our tests, it told rightly whether a magnet has a net moment or is an antiferromagnet in 4 of 7, gave moments to 7 of 18 that have no magnetic order, and made weak magnets' moments several times too large. Its competing phases and elements may have used any of our builds. Put on one zero, their energies agreed within 0.13 meV per atom in nine of ten, but about one magnetic run in fifty ended in another state."}, "notes": ["The moments are spins alone, and a site's is that within a sphere whose radius is about 0.4 of its atom's shortest bond.", "A label such as Ba1 counts that element's sites, in the structure's order.", "The polarisation is averaged over about 0.1 eV."], "caution": "Some of these results are doubtful; see the notes after them.", "structure": {"cell": {"a": 6.46, "b": 20.634, "c": 8.716}, "sites": [["Ba", "2a", 0, 0, 0], ["Ba", "2b", 0, 0.5, 0.2513], ["Ba", "4d", 0, 0.1763, 0.6483], ["Ba", "4d", 0, 0.2069, 0.101], ["Ba", "4d", 0, 0.3919, 0.7877], ["Sr", "2a", 0, 0, 0.446], ["In", "4d", 0, 0.3345, 0.3942]], "relaxed_in": "r²SCAN", "starting_structure": "a calculated one from the Alexandria database"}, "values": {"magnetic_order": "ferromagnetic", "kind_of_order_is_decided_in_this_method": true, "net_moment_μB_per_formula_unit": 0.1, "magnetisation_T": 0.002, "site_moments_μB": {"Ba1": 0.05, "Ba2": -0.07, "Ba3": 0.06, "Ba5": 0.06, "Sr": -0.03, "In": -0.18}, "spin_polarisation_at_fermi_level_percent": 74, "list_of_orders": [{"order": "spins opposed in all of the Ba5–In pairs at 3.62 Å and none of the Ba5–Ba5 pairs at 6.58 Å", "energy_meV_per_magnetic_atom": 0}, {"order": "parallel spins", "energy_meV_per_magnetic_atom": 0.0}, {"order": "spins opposed in all of the Ba5–In pairs at 3.62 Å, half of the Ba5–Sr pairs at 4.20 Å and all of the Ba5–Ba5 pairs at 6.58 Å", "energy_meV_per_magnetic_atom": 38}, {"order": "spins opposed in all of the Ba2–In pairs at 3.62 Å, all of the Ba5–In pairs at 3.62 Å and all of the Ba5–Ba5 pairs at 6.58 Å", "energy_meV_per_magnetic_atom": 50}]}, "ground_state": {"method": "r²SCAN", "program": "dft", "energy_above_hull_meV_per_atom": 84}, "notes_on_the_results": {"notes": ["By their coarse meshes of k-points, the list's energies can be several meV off.", "DFT often gives a metal weak moments that the real one lacks, so this one's may not be real.", "This is the lowest state found from 19 collinear starts. The list's distances and energies, per In, are from rougher runs with fewer k-points, on the structure relaxed from parallel spins. With the two compared states relaxed and with the full k-points, the best other state lies 8.8 meV per In higher. The list leaves out further states, from +53 up.", "The minority spin has a gap of 0.15 eV, with the Fermi level within 0.05 eV of its lower edge."]}}